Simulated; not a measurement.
{"formula": "MgSeF6", "space_group": "P2_1/c", "property": "large polarons", "method": {"name": "r²SCAN, by Fröhlich's model and Feynman's solution of it, from the band masses, the Born charges and the vibrations at Γ", "program": "dft", "known_error": "In our tests on six simple semiconductors and halides, the electrons' coupling lay within 20% of the value that follows from measurements in five (listed by Devreese, arXiv:cond-mat/0004497) and was half of it in CuCl (whose measured phonon we took from memory), and holes, edges of d or f bands and compounds of Pb, Bi or Po weren't tested."}, "notes": ["Spin–orbit coupling is left out. Where an edge is made of the levels of Se, other than s levels, it can change that carrier's mass severalfold, and the other values change with the mass.", "Masses are in electron masses, at the polar phonons' energy from each band edge, and α is the Fröhlich coupling. The model leaves out short-range forces, which can trap a carrier whatever its α.", "Here k is in the reciprocal vectors of the cell that is given.", "The remaining notes are on the crystal's structure and ground state.", "The gap of a halide in r²SCAN is typically 25 to 35% too narrow, by our tests."], "caution": "Some of these results are doubtful; see the notes after them.", "values": {"electron_frohlich_coupling": null, "electron_polaron_binding_meV": null, "electron_polaron_mass_m_e": null, "hole_frohlich_coupling": null, "hole_polaron_binding_meV": null, "hole_polaron_mass_m_e": null, "mean_longitudinal_polar_phonon_meV": 68}, "structure": {"cell": {"a": 5.186, "b": 5.427, "c": 9.134, "beta": 124.51}, "sites": [["Mg", "2a", 0, 0, 0], ["Se", "2d", 0.5, 0, 0.5], ["F", "4e", 0.1425, 0.1945, 0.4463], ["F", "4e", 0.2575, 0.7012, 0.4465], ["F", "4e", 0.3622, 0.0225, 0.2536]], "relaxed_in": "r²SCAN", "starting_structure": "a calculated one from the Alexandria database"}, "ground_state": {"method": "r²SCAN", "program": "dft", "energy_above_hull_meV_per_atom": 129, "magnetic_order": "none"}, "notes_on_the_results": {"notes": ["ε∞ is 2.44 and ε₀ is 10.0, and 1/ε∞ − 1/ε₀, as a mean over directions, is 0.310. The longitudinal polar modes that screen most lie at about 74 meV.", "Electrons, at the zone-boundary point k = (0.5, 0, 0): the conductivity mass is 1.7, and α uses ⟨√m⟩² = 1.8, over 2 bands. Summed over the polar modes, α is 5.90, and with a mean phonon of 68 meV the length √(ħ/2mω) is 5.6 Å. The polaron is bound by 447 meV, and its mass is 12. The bands' mixing, which is left out, would make the polaron heavier. The polaron's binding and mass are unsure, since so strongly coupled a carrier may well trap itself and hop, which a large polaron's model doesn't describe. None of these numbers for the electrons counts as a value, since in r²SCAN another valley at the zone-boundary point k = (0, 0.5, 0.5), or a flat stretch of the band, lies within 0.05 eV of their edge, and the model leaves that out.", "Holes, at a point near k = (0, 0.3, 0): the conductivity mass is 10, and α uses ⟨√m⟩² = 12. Summed over the polar modes, α is 15.20, and with a mean phonon of 68 meV the length √(ħ/2mω) is 2.2 Å. The polaron is bound by 1860 meV, and its mass is 14000. With the band's anisotropy, the coupling is taken to add to the polaron's mass as α = 16.85 would in a round band. By direction and band, the masses run from about 7.2 to 23 or more, so one mass stands for them only roughly. The polaron's binding and mass are unsure, since so strongly coupled a carrier may well trap itself and hop, which a large polaron's model doesn't describe. None of these numbers for the holes counts as a value, since in r²SCAN another valley at a point near k = (0.49, 0.49, 0.01), or a flat stretch of the band, lies within 0.05 eV of their edge, and the model leaves that out."]}, "run_times": {"this_property": ["r²SCAN DFPT Γ-point phonons, permittivity and Born charges with their ground state (16 atoms, 48 k-points, further k-points of its own for the field's response): 26 s on 16 vCPUs (AMD EPYC).", "r²SCAN single point with band energies, 2 runs (16 atoms, 48 k-points): 15 s (bands at 105 k-points) and 19 s (bands at 196 k-points) on 16 vCPUs (Intel Xeon).", "r²SCAN single point with band energies, 4 runs (16 atoms, 48 k-points): from 10 s (bands at 19 k-points) to 14 s (bands at 5 k-points) on 4 vCPUs (Intel Xeon), summing to 50 s.", "Together these used 19 vCPU-minutes."]}}